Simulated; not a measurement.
{"film": "amorphous silicon oxycarbide with 9% C and no H", "gas": "CH₄", "method": "Plane-wave PAW DFT in VASP 6.6.1, at Γ, in fixed periodic cells with one neutral molecule or atom of the gas. The learned potential PET-MAD-S 1.6, with D3, proposed the sites and paths, and chose the optimiser's steps. Any structure here was then relaxed on r²SCAN+rVV10's own forces, with a cutoff of 400 eV and VASP's standard PAW datasets for most non-metals. Those settings also gave the vibrations, and leave multiple bonds such as N₂'s about 1% too long. Energies are single points at those structures, with more accurate datasets and a cutoff of 600 eV, in r²SCAN+rVV10, rev-vdW-DF2, PBE0-D3(BJ) and r²SCAN. The last lacks long-range dispersion, and any of them may prefer another site or path than the first's. Spin is assumed to be absent. Energies have no zero-point or thermal term, unless they say so.", "cells": "The film is modelled by 5 periodic cells, with no surface, which were chosen from 12 for a low energy and a wide gap. Each was built from chosen groups, with no dangling bond, by Wooten, Winer and Weaire's bond switching on our own rough springs, at a chosen 2.3 g/cm³, so its chemistry is assumed, and a deposited film has more defects. The learned potential PET-MAD-S 1.6 then relaxed each, with or without a brief anneal, and kept whichever of 50 or more local disturbances lowered it, and r²SCAN+rVV10 relaxed it to zero stress. This case tried 5 of them, with their atoms relaxed again in VASP.", "check_against_measurements": "This case has no verdict of its own. r²SCAN+rVV10's medians, with zero-point energy, were compared with measurements by marks that were set beforehand. Plain, melt-quenched amorphous SiO₂ passes, against silica glass. For He, Ne, H₂, O₂, Ar and N₂ the barriers to diffusion are off by 0.11 eV (14%) on average, and the permeabilities, at 200 to 1,000 °C, by a factor of 5. With Kr too, the permeabilities' activation energies are off by 0.16 eV (19%). Ar's barriers are too high, and O₂'s and N₂'s too low. SiO₂ of ordinary density that was built by bond switching is too open: its permeabilities are about 30 times too high, and their activation energies just miss their mark of 25%. A looser set of four barriers to diffusion, whose real films may differ from these cells, is off by 44%, and misses its mark of 35%. He's in amorphous ZrSiO₄ is within 1%, and water's is too low by under 10% in SiO₂ and by about a quarter in porous SiCOH, but H₂'s in hydrogenated carbon is six times too high. Against membranes that probably have pores or defects, with no mark, the activation energies of He and H₂ in SiC:H are six to eight times too high, and in the most methylated SiCOH, He's is about 20% too high and CO₂'s a third of the measured one. So a deposited film may pass a gas far more easily than these cells do.", "known_errors": "These are of the barrier to permeation in r²SCAN+rVV10, with percentages of the values' mean size. A case's cells scatter by 0.42 eV (37%) on average, as a standard deviation, so a median of five is itself rough. In cells of 22 films, nearly all of light elements, eight k-points or single points in a second code (our DFT code) each moved it by under 0.01 eV (under 1%) on average. Relaxing at the final settings moved it by 0.02 eV (1%), mostly through one cell that fell by a fifth. In the learned potential, eight copies of the cell with one molecule lowered it by 0.04 eV (3%) on average, and by up to 0.12 eV, in the 20 that converged. A harder search from another seed gave the same value, to 0.03 eV, in 24 of 28 cells, a lower one in two, a higher one in one, and no path in one. ", "film_alone": {"atoms_in_a_cell": {"Si": 42, "C": 10, "O": 64}, "density_g_per_cm3": 2.39, "median_gap_at_Γ_eV": {"r²SCAN+rVV10": 5.06, "rev-vdW-DF2": 4.44, "PBE0-D3(BJ)": 6.71, "r²SCAN": 5.12}}, "definitions": "A cell's path is the lowest that was found on which the gas can go on without end, in any one direction, through the periodic film. A window is a narrow place between two voids, and a top is a maximum of the energy along a path. The barrier to permeation is the highest top's energy minus the free gas's, and is negative where the whole path lies below that. The barrier to diffusion is that top's energy minus the cell's lowest site's, for a gas that has come to equilibrium among the sites. The gas has to stay whole, with no new covalent bond, though it may bind to a metal's ion, and H₂O, NH₃, HF and H₂ to any cation. Nothing here includes pinholes, cracks, grain boundaries, pores wider than a cell or transport after a reaction, any of which can carry far more in a real film. The potential searched the windows, dropping any hop in which the gas reacts, and it alone shows that a path joins up. DFT converged those of its tops that could be the highest, and their rivals, and then relaxed to both sides of the highest. A ring is a loop of the film's bonds at that top. The gas is followed in straight lines from the top to the minima on both sides, and may cross the smallest ring well before or after the top, which counts only if that ring is still whole. A larger ring is also named if one was found around the gas at the top. A top's lowest vibration is taken for the one along the path, and is left out. The gas's vibrations are harmonic, with the film held. One whose force constant is negative or under 0.05 eV/Å² is listed as soft, and is raised to that wherever it's used. The film's strain energy is that of its atoms as they stand, with the gas taken away, minus the relaxed film's. Two of the film's atoms count as bonded up to 0.33 Å beyond their covalent radii's sum, but not a metal to a metal, Si or Ge, nor two cations that only share an edge. A bond is listed as broken or made only if their distance also changes by more than 0.5 Å.", "cells_with_a_value": 5, "median_barrier_to_permeation_eV": {"r²SCAN+rVV10": 1.18, "rev-vdW-DF2": 1.36, "PBE0-D3(BJ)": 1.08, "r²SCAN": 1.44}, "methods_with_dispersion_agree_on_that": {"on_the_sign": true, "spread_eV": 0.28, "as_a_percent_of_r²SCAN+rVV10's": 24}, "median_barrier_to_diffusion_eV": {"r²SCAN+rVV10": 1.55, "rev-vdW-DF2": 1.73, "PBE0-D3(BJ)": 1.46, "r²SCAN": 1.54}, "r²SCAN+rVV10's_medians_with_the_gas's_zero-point_energy_eV": {"permeation": 1.32, "diffusion": 1.65}, "rough_permeability": {"about": "By transition-state theory at each cell's highest top alone: (kT/h) × (q_top/q_gas) × exp(−E/kT) × L²/(3V) ÷ RT. E is the barrier to permeation with no zero-point energy, L the path's repeat and V the cell's volume. q_top is the partition function of the gas's vibrations there, less the lowest, and q_gas the free ideal gas's in a unit volume, both from the bottoms of their wells. Every method takes r²SCAN+rVV10's vibrations. For a dilute gas, the flux through a film is this times the difference in pressure, divided by the thickness. It leaves out other paths and tops, tunnelling, the film's own motion and any change in the film on heating. It's therefore uncertain by a power of ten at best, and by many where the barrier is high, the film is cold or the cells differ. At 25 °C the median cell's lowest site would be half full at about 1e5 Pa, above which the gas isn't dilute and this may not hold.", "median_log10_of_mol_per_m_s_Pa": {"25 °C": {"r²SCAN+rVV10": -37.3, "rev-vdW-DF2": -40.3, "PBE0-D3(BJ)": -35.7, "r²SCAN": -41.8}, "200 °C": {"r²SCAN+rVV10": -29.2, "rev-vdW-DF2": -31.1, "PBE0-D3(BJ)": -28.2, "r²SCAN": -32.0}, "400 °C": {"r²SCAN+rVV10": -25.1, "rev-vdW-DF2": -26.4, "PBE0-D3(BJ)": -24.4, "r²SCAN": -27.0}, "900 °C": {"r²SCAN+rVV10": -20.7, "rev-vdW-DF2": -21.5, "PBE0-D3(BJ)": -20.3, "r²SCAN": -21.9}}, "r²SCAN+rVV10's_in_each_cell": {"25 °C": [-94.1, -15.6, -27.4, -40.9, -37.3], "200 °C": [-65.2, -15.1, -22.9, -31.6, -29.2], "400 °C": [-50.5, -14.8, -20.6, -26.7, -25.1], "900 °C": [-35.6, -14.3, -18.0, -21.8, -20.7]}}, "by_cell": {"cell 1": {"search": "The potential tried 73 windows and relaxed 39 hops among 30 sites, in 33,842 force calls. The path repeats after 11.5 Å. DFT was run at 1 of its 3 tops, and at 2 of rival paths.", "highest_top": {"energy_above_the_free_gas_eV": {"r²SCAN+rVV10": 4.46, "rev-vdW-DF2": 4.5, "PBE0-D3(BJ)": 4.32, "r²SCAN": 4.79}, "r²SCAN+rVV10": {"it_is": "a converged saddle", "zero-point_energy_above_the_free_gas's_eV": 0.2, "gas's_wavenumbers_per_cm": [300, 370, 500, 620, 820, 1330, 1340, 1440, 1550, 1630, 3080, 3190, 3250, 3310], "gas's_bonds_Å": [1.07, 1.075, 1.081, 1.087], "nearest_contacts_Å": "H···O 2.03, H···O 2.06, H···O 2.14, H···Si 2.18, H···O 2.25, H···Si 2.26", "gas's_Bader_charge": 0.01, "from_its_centre_to_the_untouched_film's_nearest_atom_Å": 1.42, "film's_largest_move_Å": "O 1.15", "film's_strain_energy_eV": 2.64, "film's_bonds_changed": "none", "gas's_atoms_from_its_centre_Å": "C 0.00 0.00 0.00; H 0.33 1.02 -0.04; H -0.81 -0.12 0.70; H 0.91 -0.56 0.21; H -0.42 -0.35 -0.93", "film's_atoms_within_4_Å_of_that_centre": "O 1.64 0.87 -1.58; O -0.20 -1.72 1.85; O -1.57 1.99 0.21; O -0.53 -2.61 -0.70; Si 0.31 -2.69 0.68; Si 0.53 0.47 -2.71; O -0.82 1.36 -2.38; Si 0.24 -0.56 2.87; Si -0.76 2.58 1.51; C -0.02 1.34 2.78; O 0.42 -1.14 -2.86; Si -1.77 2.25 -1.38; O 1.91 -2.57 0.69; Si 2.40 2.28 -1.85; O 1.77 -0.83 3.28; O -2.97 -1.31 2.05"}}, "barrier_to_diffusion_eV": {"r²SCAN+rVV10": 4.83, "rev-vdW-DF2": 4.87, "PBE0-D3(BJ)": 4.7, "r²SCAN": 4.89}, "the_step_across_that_top_in_r²SCAN+rVV10": {"gas's_move_Å": 8.4, "film's_largest_move_Å": 0.2, "smallest_ring_found_that_the_gas_passes_through": "Si₇CO₆", "larger_ring_found_around_the_gas_at_the_top": "Si₈C₂O₆", "top_above_the_minima_on_its_two_sides,_at_the_relaxations'_settings_eV": [4.74, 2.88]}}, "cell 2": {"search": "The potential tried 62 windows and relaxed 12 hops among 50 sites, in 9,091 force calls. The path repeats after 11.6 Å. DFT was run at 1 of its 4 tops, and at 0 of rival paths.", "highest_top": {"energy_above_the_free_gas_eV": {"r²SCAN+rVV10": 0.0, "rev-vdW-DF2": 0.09, "PBE0-D3(BJ)": -0.03, "r²SCAN": 0.23}, "r²SCAN+rVV10": {"zero-point_energy_above_the_free_gas's_eV": 0.07, "gas's_wavenumbers_per_cm": ["soft", 130, 190, 250, 390, 1300, 1320, 1340, 1550, 1560, 3030, 3130, 3150, 3230], "gas's_bonds_Å": [1.082, 1.089, 1.091, 1.092], "nearest_contacts_Å": "H···O 2.16, H···O 2.48, H···O 2.58, H···O 2.67, H···O 2.75, H···O 2.83", "gas's_Bader_charge": 0.03, "from_its_centre_to_the_untouched_film's_nearest_atom_Å": 2.7, "film's_largest_move_Å": "O 0.19", "film's_strain_energy_eV": 0.05, "film's_bonds_changed": "none", "gas's_atoms_from_its_centre_Å": "C 0.00 0.00 0.00; H -1.07 0.11 0.16; H 0.37 -0.81 0.63; H 0.49 0.93 0.26; H 0.20 -0.23 -1.04", "film's_atoms_within_4_Å_of_that_centre": "O 0.13 0.72 2.71; O -0.45 -1.24 -2.83; O 0.78 1.92 -2.35; O -2.22 -2.12 -0.95; O 2.90 0.58 -1.25; Si 1.75 0.63 2.86; O 2.66 1.38 1.75; Si 2.34 1.97 -1.87; Si -1.87 -1.94 -2.53; O 2.21 -0.93 2.93; Si -1.23 1.08 3.50"}}, "barrier_to_diffusion_eV": {"r²SCAN+rVV10": 0.33, "rev-vdW-DF2": 0.44, "PBE0-D3(BJ)": 0.32, "r²SCAN": 0.33}, "the_step_across_that_top_in_r²SCAN+rVV10": {"gas's_move_Å": 6.6, "film's_largest_move_Å": 0.0, "smallest_ring_found_that_the_gas_passes_through": "Si₁₂CO₁₁", "top_above_the_minima_on_its_two_sides,_at_the_relaxations'_settings_eV": [0.34, 0.31]}}, "cell 3": {"search": "The potential tried 71 windows and relaxed 24 hops among 42 sites, in 15,692 force calls. The path repeats after 11.5 Å. DFT was run at 1 of its 3 tops, and at 1 of rival paths.", "highest_top": {"energy_above_the_free_gas_eV": {"r²SCAN+rVV10": 0.61, "rev-vdW-DF2": 0.79, "PBE0-D3(BJ)": 0.57, "r²SCAN": 0.89}, "r²SCAN+rVV10": {"it_is": "a converged saddle", "zero-point_energy_above_the_free_gas's_eV": 0.12, "gas's_wavenumbers_per_cm": [220, 260, 340, 340, 550, 1320, 1350, 1360, 1560, 1570, 3060, 3180, 3190, 3230], "gas's_bonds_Å": [1.081, 1.084, 1.085, 1.088], "nearest_contacts_Å": "H···O 2.21, H···O 2.34, H···O 2.37, H···O 2.43, H···O 2.50, H···O 2.67", "gas's_Bader_charge": 0.02, "from_its_centre_to_the_untouched_film's_nearest_atom_Å": 2.44, "film's_largest_move_Å": "O 0.27", "film's_strain_energy_eV": 0.27, "film's_bonds_changed": "none", "gas's_atoms_from_its_centre_Å": "C 0.00 0.00 0.00; H 1.08 -0.01 0.09; H -0.45 -0.47 0.87; H -0.29 -0.55 -0.89; H -0.33 1.03 -0.07", "film's_atoms_within_4_Å_of_that_centre": "O 0.41 1.05 2.43; O -1.06 1.00 -2.26; O 0.92 -2.46 0.69; O -0.06 -2.79 -1.61; O -2.29 1.35 1.86; O 2.34 -0.78 2.10; Si -0.09 -3.39 -0.10; Si 1.58 -2.20 2.10; Si -1.01 1.66 2.83; Si 1.81 0.47 3.00; O 1.14 -0.11 -3.43; O -3.10 1.89 -0.55; Si -2.42 1.87 -2.04; Si -0.38 0.47 -3.63; O 0.31 -2.01 3.11; O -0.84 3.63 0.27; O -1.57 -3.62 0.50"}}, "barrier_to_diffusion_eV": {"r²SCAN+rVV10": 0.95, "rev-vdW-DF2": 1.13, "PBE0-D3(BJ)": 0.93, "r²SCAN": 0.99}, "the_step_across_that_top_in_r²SCAN+rVV10": {"gas's_move_Å": 5.5, "film's_largest_move_Å": 0.1, "smallest_ring_found_that_the_gas_passes_through": "Si₉O₉", "top_above_the_minima_on_its_two_sides,_at_the_relaxations'_settings_eV": [0.64, 0.91]}}, "cell 4": {"search": "The potential tried 72 windows and relaxed 15 hops among 32 sites, in 17,484 force calls. The path repeats after 11.8 Å. DFT was run at 1 of its 4 tops, and at 2 of rival paths.", "highest_top": {"energy_above_the_free_gas_eV": {"r²SCAN+rVV10": 1.37, "rev-vdW-DF2": 1.47, "PBE0-D3(BJ)": 1.35, "r²SCAN": 1.67}, "r²SCAN+rVV10": {"it_is": "a converged saddle", "zero-point_energy_above_the_free_gas's_eV": 0.16, "gas's_wavenumbers_per_cm": [270, 340, 430, 460, 510, 1330, 1350, 1360, 1560, 1590, 3080, 3200, 3270, 3360], "gas's_bonds_Å": [1.07, 1.076, 1.084, 1.087], "nearest_contacts_Å": "H···O 2.12, H···O 2.18, H···O 2.22, H···O 2.27, H···O 2.29, H···O 2.30", "gas's_Bader_charge": 0.0, "from_its_centre_to_the_untouched_film's_nearest_atom_Å": 2.31, "film's_largest_move_Å": "O 0.32", "film's_strain_energy_eV": 0.47, "film's_bonds_changed": "none", "gas's_atoms_from_its_centre_Å": "C 0.00 0.00 0.00; H 0.30 0.36 -0.98; H -1.03 -0.30 -0.02; H 0.18 0.81 0.68; H 0.57 -0.87 0.32", "film's_atoms_within_4_Å_of_that_centre": "O 2.51 0.19 -0.40; O -1.93 0.35 1.85; O -0.70 -2.50 -1.01; O 1.18 -1.32 -2.22; O -0.60 2.87 0.45; Si -0.39 -1.76 -2.43; O -2.92 0.31 -0.76; Si 2.50 -1.20 -1.26; O 0.56 0.97 2.94; O -1.66 -0.73 -2.75; Si -3.12 0.72 0.77; Si -1.04 1.06 3.02; O 2.85 -2.27 -0.04; O 1.82 3.17 -0.54; O 2.91 1.54 1.76; Si 3.66 0.50 0.70; Si -3.14 -0.10 -2.31; Si 0.67 3.87 0.36"}}, "barrier_to_diffusion_eV": {"r²SCAN+rVV10": 1.71, "rev-vdW-DF2": 1.83, "PBE0-D3(BJ)": 1.72, "r²SCAN": 1.78}, "the_step_across_that_top_in_r²SCAN+rVV10": {"gas's_move_Å": 7.7, "film's_largest_move_Å": 0.2, "smallest_ring_found_that_the_gas_passes_through": "Si₇O₇", "top_above_the_minima_on_its_two_sides,_at_the_relaxations'_settings_eV": [1.71, 1.28]}}, "cell 5": {"search": "The potential tried 71 windows and relaxed 22 hops among 38 sites, in 15,210 force calls. The path repeats after 11.7 Å. DFT was run at 1 of its 4 tops, and at 0 of rival paths.", "highest_top": {"energy_above_the_free_gas_eV": {"r²SCAN+rVV10": 1.18, "rev-vdW-DF2": 1.36, "PBE0-D3(BJ)": 1.08, "r²SCAN": 1.44}, "r²SCAN+rVV10": {"it_is": "a converged saddle", "zero-point_energy_above_the_free_gas's_eV": 0.14, "gas's_wavenumbers_per_cm": [230, 290, 410, 480, 520, 1310, 1350, 1360, 1550, 1590, 3050, 3170, 3170, 3270], "gas's_bonds_Å": [1.077, 1.085, 1.087, 1.088], "nearest_contacts_Å": "H···O 2.04, H···O 2.17, H···O 2.30, H···O 2.31, H···Si 2.32, H···Si 2.34", "gas's_Bader_charge": 0.03, "from_its_centre_to_the_untouched_film's_nearest_atom_Å": 2.34, "film's_largest_move_Å": "O 0.30", "film's_strain_energy_eV": 0.47, "film's_bonds_changed": "none", "gas's_atoms_from_its_centre_Å": "C 0.00 0.00 0.00; H 0.10 0.43 0.99; H -0.97 0.12 -0.45; H 0.19 -1.07 0.10; H 0.72 0.54 -0.61", "film's_atoms_within_4_Å_of_that_centre": "O 0.58 -1.03 -2.31; O 2.48 -0.81 0.00; O -2.23 1.12 0.80; Si 1.92 -1.39 -1.42; Si -1.73 1.03 2.33; O -0.25 1.49 2.85; O 1.47 -2.91 -1.04; O 1.80 0.02 3.02; O -2.01 -0.46 2.89; O 2.05 2.58 2.14; Si -3.60 1.70 0.16; Si -0.14 -1.67 -3.62"}}, "barrier_to_diffusion_eV": {"r²SCAN+rVV10": 1.55, "rev-vdW-DF2": 1.73, "PBE0-D3(BJ)": 1.46, "r²SCAN": 1.54}, "the_step_across_that_top_in_r²SCAN+rVV10": {"gas's_move_Å": 5.9, "film's_largest_move_Å": 0.1, "smallest_ring_found_that_the_gas_passes_through": "Si₁₀CO₉", "top_above_the_minima_on_its_two_sides,_at_the_relaxations'_settings_eV": [1.56, 1.54]}}}, "run_times": ["r²SCAN+rVV10 relaxation and vibrations of the free gas, in VASP (5 atoms): 632 s on 16 vCPUs (Intel Xeon).", "single points in r²SCAN+rVV10, then rev-vdW-DF2, then r²SCAN, then PBE0-D3(BJ), in VASP, 16 runs (5 to 121 atoms): 166 to 1,979 s each on 16 vCPUs (AMD EPYC, Intel Xeon).", "r²SCAN+rVV10 relaxation of the film alone, in VASP, 6 runs (116 atoms): 166 to 536 s each on 16 vCPUs (AMD EPYC, Intel Xeon).", "the search for sites and paths with the learned potential PET-MAD-S 1.6, 5 runs (121 atoms): 2,029 to 6,797 s each on 16 vCPUs (AMD EPYC).", "r²SCAN+rVV10 relaxation of the gas at a site, in VASP, 19 runs (121 atoms): 167 to 1,280 s each on 16 vCPUs (AMD EPYC, Intel Xeon).", "r²SCAN+rVV10 search for the saddle at a top, in VASP, 10 runs (121 atoms): 265 to 928 s each on 16 vCPUs (AMD EPYC, Intel Xeon).", "r²SCAN+rVV10 relaxations from both sides of the highest top, in VASP, 5 runs (121 atoms): 1,215 to 3,108 s each on 16 vCPUs (AMD EPYC, Intel Xeon).", "single points in r²SCAN+rVV10, in VASP, 10 runs (116 atoms): 194 to 429 s each on 16 vCPUs (AMD EPYC, Intel Xeon).", "r²SCAN+rVV10 vibrations of the gas in the held film, in VASP, 10 runs (121 atoms): 1,228 to 2,486 s each on 16 vCPUs (AMD EPYC, Intel Xeon)."]}